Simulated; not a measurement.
{"formula": "YNi12B6", "space_group": "R-3m", "property": "dilute substitutional solute", "of": {"solute": "Si"}, "method": {"name": "r²SCAN supercell, relaxed in a fixed cell and corrected for its strain", "program": "dft", "known_error": "In pure non-magnetic metals, plain r²SCAN missed 22 measured heats of solution by 0.13 eV on average and up to 0.5, 32 changes of volume by 0.6 Å³ and up to 3.8, with transition metals' the worst, and 18 bindings with a vacancy by 0.07 eV and up to 0.2, and all three heats at saturation were 0.3 to 0.7 eV too high; no compound was checked."}, "notes": ["One atom of Si took the place of one of B or Ni or Y in a supercell of 76 atoms that repeats every 9.4 Å, and the atoms were relaxed in the fixed cell. Each of four unlike sites was calculated.", "An element's sites are numbered in the order in which the structure lists them."], "caution": "Some of these results are doubtful; see the notes after them.", "structure": {"cell": {"a": 9.417, "c": 7.316}, "sites": [["Y", "3a", 0, 0, 0], ["Ni", "18g", 0.3695, 0, 0.5], ["Ni", "18h", 0.0889, 0.9111, 0.365], ["B", "18h", 0.1451, 0.8549, 0.6199]], "relaxed_in": "r²SCAN", "starting_structure": "a calculated one from the Materials Project"}, "values": {"replaces": "B", "heat_of_solution_from_its_element_eV": -0.85, "chemical_potential_of_the_replaced_atom_for_that_heat_from_its_element_eV": -0.95, "heat_of_solution_at_saturation_eV": 0.73, "change_of_volume_Å3_per_solute_atom": 7.2}, "ground_state": {"method": "r²SCAN", "program": "dft", "energy_above_hull_meV_per_atom": 0, "magnetic_order": "none"}, "notes_on_the_results": {"notes": ["Its heat of solution on B is −0.85 eV, counted from Si (space group Fd-3m), so dissolving it gives off heat. That is for the growth of the host that favours the solute most, with a chemical potential, counted from the element at 0 K, of −0.95 eV for B, in equilibrium with solid Ni₃B from the Materials Project and solid YNi₄B from the Materials Project. The heat would be −0.19 eV on Ni2, 0.48 eV on Ni1 and 2.66 eV on Y, in the growth that favours each. So those differences needn't be site preferences. The Si prefers the site of B to that of Ni2 by 0.94 eV where the host is grown poorest in B, the site of Ni2 to that of B by 0.01 eV where it is poorest in Ni, and the site of B to that of Ni2 by 0.56 eV where it is poorest in Y. At saturation the heat on B is 0.73 eV, with chemical potentials, counted from the elements at 0 K, of −1.32 eV for Si and −0.69 eV for B, in equilibrium with solid Ni₆Si₂B from the Materials Project, solid Ni₃Si from the Materials Project and solid YNi₅Si₃ from the Materials Project. The higher the heat at saturation, the less dissolves.", "With the Si on B, relaxing moves the nearest atoms: 7 Ni by 0.01 to 0.23 Å outwards. The Si ends 0.30 Å off the site, and as nearest neighbours has 8 Ni at 2.16 to 2.43 Å. By the cell's stress and the host's bulk modulus, each atom of Si would swell the crystal by 7.2 Å³, or 73% of a mean atom's volume. For the fixed cell's strain, 0.03 eV has been taken off its energy there. For a large misfit, larger cells changed the heats by up to 0.2 eV in our three tests, and may change them by more. This state has no moments, and no run started with one on the solute.", "On Ni2 the Si would change the volume by +1.2 Å³, and has 3 B at 2.17 to 2.26 Å and 9 Ni at 2.40 to 2.60 Å. On Ni1 it would change the volume by +1.8 Å³, and has 4 B at 2.14 Å and 7 Ni at 2.38 to 2.49 Å. On Y it would change the volume by −0.1 Å³, ends 1.09 Å off the site, and has 1 B at 2.21 Å and 6 Ni at 2.41 to 2.64 Å.", "No site between the atoms was calculated. Each cell was relaxed again after the Si had been pushed 0.3 Å off its place, so that no symmetry could hold it. That lowered the cell's energy by 0.57 eV for the lone Si on Y, and the results above are for that form. A lower form may still have been missed. Zero-point motion and the entropy of vibrations are left out."]}, "run_times": {"this_property": ["Choice of a supercell: 1 s on 16 vCPUs (AMD EPYC).", "r²SCAN single point, 13 runs: from 10 s (19 atoms, 800 k-points) to 6.2 min (76 atoms, 200 k-points) on 16 vCPUs, summing to 26 min.", "r²SCAN relaxation in a fixed cell, 13 runs (76 atoms, 25 k-points): from 21 s to 4.9 min (both of those: 4 steps) on 16 vCPUs, summing to 19 min.", "Together these used 12 vCPU-hours.", "Its runs, timed or not, include those on the perfect crystal, but not any shared ones behind its elements' energies and its competing phases."]}}